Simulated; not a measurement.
{"property": "adsorption energy", "adsorbate": "Cl", "adsorbate_name": "chlorine atom", "adsorbate_formula": "Cl", "surface": "bare Mo(110)", "series": ["Adsorption of single atoms on bare Mo(110), changing the element", "Adsorption of Cl on the close-packed faces of bare metals, changing the metal", "Adsorption of Cl on the metals, nitrides and oxides that meet in selective deposition, changing the surface"], "definition": "The energy of the slab with one adsorbate, less those of the relaxed clean slab and the free adsorbate, so that a negative one means binding. It has no zero-point, thermal or spin–orbit term.", "method": "Plane-wave PAW DFT, with a dipole correction and Gaussian smearing of 0.2 eV, extrapolated to none. r²SCAN+rVV10 relaxed the slabs at a cutoff of 570 eV with a Γ-centred 3×3 mesh. rev-vdW-DF2, vdW-DF2 and RPBE each relaxed the lowest structure and its references again, with no search of its own (so a looser form may be lower in it) and with the slab scaled to its own lattice, at 510 eV (570 for vdW-DF2). The free adsorbate is in a box, at Γ with 0.01 eV of smearing. The DFT code's cutoffs are the middle of a smooth edge, and its single points have its search for lower electronic states. The slab's runs have no spin, and that with the adsorbate was tested for a magnetic state.", "slab": "The slab was cut from the bulk crystal, with 4 atomic layers. The lowest 2 are held at the bulk's places. Its cell has 64 Mo, and one adsorbate on one side, which is 0.89 per nm².", "search": "The learned potential PET-MAD with D3 and another learned potential proposed poses from 128 starts and 12 further moves. DFT took a few steps in 4 trials, and went on to relax 1. The search didn't look for reactions with the surface or for sites beneath it, which may lie lower. Starts were put in contact, so a barrier may lie between the gas and a structure here.", "known_errors": "Against 21 measured energies of atoms, CH₃, CO and NO on late transition metals, most at a higher coverage than ours, r²SCAN+rVV10 failed our check. It missed them by 0.55 eV on average (23% of their mean), always binding too strongly, and changes between like cases by 0.14 eV (38%). The other methods' errors in the energies were 20% in rev-vdW-DF2, 8% in vdW-DF2 and 8% in RPBE. For CO and NO alone r²SCAN+rVV10's error was 51%, and it put CO on another site on 4 of 5 metals where it is measured on top. None of those adsorbates had Cl. Against the RPA on its own structures, on Cu, Ru, Mo and TiN, r²SCAN+rVV10 bound molecules more strongly by 0.42 eV on average (44%, in 38 cases), and atoms and radicals by 0.45 eV (12%, in 17). rev-vdW-DF2 did so by 21% and 13%. In 70 random cases, two searches that were at least as thorough as this one differed by over 0.05 eV in five (by up to 1.2 eV, or about 50%), and in a sixth only one of them found a minimum with the molecule whole. So a lower structure is missed in a few per cent or more. In 25 cases, 1.3 to 2 times the area moved the energy by 0.02 eV on average (1%), and 0.19 at most. On ten metallic faces two more held layers moved CO's and O's energies by 0.06 eV on average (2%), and by 0.13 at most.", "adsorption_energy_eV": {"r²SCAN+rVV10": -4.57, "rev-vdW-DF2": -4.43, "vdW-DF2": -3.87, "RPBE": -3.87}, "the_same_from_half_of_Cl2_eV": {"r²SCAN+rVV10": -3.26, "rev-vdW-DF2": -3.01, "vdW-DF2": -2.74, "RPBE": -2.58}, "in_r²SCAN+rVV10": {"geometry": {"about": "A bond here is a distance within 0.4 Å of the sum of two covalent radii, or 0.3 Å with H.", "binding": "It is bonded to 3 Mo of the surface, in a hollow with no atom of the next layer beneath it.", "bonds_to_the_surface": {"adsorbate Cl to surface Mo": {"ang": [2.5, 2.57, 2.57], "bond_index_ICOBI": [0.33, 0.28, 0.28]}}, "height_of_its_lowest_Cl_over_the_outermost_Mo_ang": 1.93, "largest_move_in_the_slab_but_for_H_ang": {"Mo": 0.1}, "shortest_distance_to_its_periodic_images_ang": 10.89}, "parts_of_the_energy_eV": {"straining_the_slab": 0.1, "joining_the_two_in_those_shapes": -4.67}, "rVV10's_term_within_the_whole_eV": -0.18, "bader_charges_e": {"net_on_the_adsorbate's_atoms": -0.65, "at_its_closest_bonds_before_and_after": {"surface Mo": [-0.07, 0.15]}}, "work_function_clean_and_covered_eV": [4.74, 4.67], "d_band_centre_of_the_clean_site_from_the_fermi_level_eV": {"Mo": -0.22}, "moments_muB": {"free_adsorbate": 1.0, "clean_slab": 0.0, "slab_with_the_adsorbate": 0.0, "of_which_on_the_adsorbate_by_hirshfeld": 0.0}, "vibrations": {"about": "Harmonic and unscaled. The slab is fixed but for atoms bonded to the adsorbate (unless 6.5 or more times as heavy as their partner), so some modes are partly the slab's. The zero-point change is with all of it fixed. The adsorbed list has only modes with over 12% of their kinetic energy on the adsorbate. Modes against the surface are rough, and those under 100 cm⁻¹ aren't listed.", "adsorbed_per_cm": [277], "change_of_zero_point_energy_on_adsorption_eV": 0.03}, "structure": {"about": "In Å, from the slab's nearest atom, with z along the outward normal.", "cell_ang": [[10.891, 0.0, 0.0], [-3.63, 10.268, 0.0], [0.0, 0.0, 24.0]], "adsorbate": ["Cl -1.33 0.94 1.89"], "nearest_atoms_of_the_slab": ["Mo 0.00 0.00 0.00", "Mo -1.01 2.64 -0.01", "Mo -2.82 0.07 -0.01", "Mo -3.77 2.67 -0.04", "Mo 1.76 2.62 -0.05", "Mo -1.88 -2.53 -0.05", "Mo -1.88 1.33 -2.16", "Mo 2.65 0.06 -0.04", "Mo 0.83 -2.52 -0.04", "Mo 0.83 1.34 -2.16"]}}, "as_the_other_functionals_relaxed_it": {"rev-vdW-DF2": {"lattice_longer_by_percent": 0.1, "bond_from_its_Cl_to_Mo_ang": 2.49}, "vdW-DF2": {"lattice_longer_by_percent": 2.7, "bond_from_its_Cl_to_Mo_ang": 2.57}, "RPBE": {"lattice_longer_by_percent": 1.0, "bond_from_its_Cl_to_Mo_ang": 2.52}}, "orbital_levels_from_the_vacuum_eV": {"about": "An empty level within 1.2 eV of the vacuum is left out.", "r²SCAN+rVV10": {"free_adsorbate": {"highest_filled": -8.41, "lowest_empty": -7.13}}}, "runs_below": "They are those on the slab with its adsorbate, and any that ran out of memory. The references' had like inputs, and are left out with their warnings. The first steps were stopped after six on purpose, which the DFT code can call a failure.", "run_times": ["relaxations with a learned potential, and not DFT, 2 runs (65 atoms): 1 to 4 s each on one shared H100.", "anneals by molecular dynamics, and relaxations with a learned potential, and not DFT (65 atoms): 33 s on one shared H100.", "search for poses with the learned potential PET-MAD-S 1.6.0 and D3 (65 atoms): 234 s on 16 vCPUs (AMD EPYC).", "r²SCAN+rVV10 first steps from several poses in the DFT code (65 atoms): 832 s on 8 vCPUs (AMD EPYC).", "r²SCAN+rVV10 forces at displaced structures, for vibrations, in the DFT code (65 atoms): 2,135 s on 8 vCPUs (AMD EPYC).", "r²SCAN+rVV10 single point (65 atoms): 534 s on 16 vCPUs (AMD EPYC).", "rev-vdW-DF2 relaxation (65 atoms): 181 s on 8 vCPUs (AMD EPYC).", "rev-vdW-DF2 single point (65 atoms): 89 s on 8 vCPUs (AMD EPYC).", "vdW-DF2 relaxation (65 atoms): 174 s on 8 vCPUs (AMD EPYC).", "vdW-DF2 single point (65 atoms): 104 s on 8 vCPUs (AMD EPYC).", "RPBE relaxation (65 atoms): 87 s on 8 vCPUs (AMD EPYC).", "RPBE single point (65 atoms): 57 s on 8 vCPUs (AMD EPYC)."]}